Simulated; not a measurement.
{"formula": "Sc4PdPt2", "space_group": "R-3m", "property": "surface energy and work function", "of": {"face": "(1 0 -1 1)", "termination": "Sc, with Pt at 0.50 Å, Sc at 0.98 Å and Pd at 1.48 Å beneath it as cut"}, "method": {"name": "r²SCAN on a slab", "program": "dft", "known_error": "In our r²SCAN tests, work functions were 0.2 eV too low on average and up to 0.7 (37 faces of 16 crystals), and five elements' mean surface energies within 21% of measurement; compounds' are untested."}, "notes": ["The surface stress is rough: in our test on one face of a metal, it went from 0.8 to 1.9 N/m with the mesh and the thickness.", "The cut breaks 17.2 Sc–Pt (2.79 to 2.84 Å), 14.4 Sc–Sc (3.18 to 3.33 Å), 5.7 Pd–Pt (3.23 Å) and 5.7 Sc–Pd (2.84 Å) bonds per nm², for the two new faces together.", "The slab is bare and stoichiometric. A learned potential (PET-OMat) chose its cut and starting positions, from which r²SCAN relaxed it. A reconstruction may have been missed, and no other thickness was tried.", "The values leave out spin–orbit coupling."], "structure": {"cell": {"a": 4.606, "c": 22.335}, "sites": [["Sc", "6c", 0, 0, 0.1275], ["Sc", "6c", 0, 0, 0.3781], ["Pd", "3a", 0, 0, 0], ["Pt", "6c", 0, 0, 0.2511]], "relaxed_in": "r²SCAN", "starting_structure": "a calculated one from the Alexandria database", "slab": {"atoms": 28, "thickness_A": 15.7, "surface_cell": {"a": 4.61, "b": 7.91, "gamma": 106.9}}}, "values": {"surface_energy_J_per_m2": 1.49, "work_function_eV": 3.18, "tensile_surface_stress_averaged_over_directions_N_per_m": 0.4, "outer_atoms_move_out_from_slab_middle_A": {"Sc": -0.07}}, "ground_state": {"method": "r²SCAN", "program": "dft", "energy_above_hull_meV_per_atom": 12, "magnetic_order": "none"}, "run_times": {"this_property": ["The learned potential PET-OMat, first guess at the structure, which DFT may not use (7 atoms): 8 s on 4 vCPUs (Intel Xeon).", "The learned potential PET-OMat, screening and relaxations of candidate slabs, 3 runs (at most 112 atoms): from 38 s (1 face) to 2.7 min (14 faces) on 16 vCPUs (Intel Xeon), summing to 4.1 min.", "r²SCAN relaxation in a fixed cell, 4 runs (cell with vacuum): from 12 s (14 atoms, 64 k-points, 5 steps) to 90 s (28 atoms, 40 k-points, 4 steps) on 16 vCPUs, summing to 3.5 min.", "r²SCAN single point, 4 runs: from 39 s (14 atoms, 144 k-points, cell with vacuum) to 2.4 min (7 atoms, 1,512 k-points) on 4 vCPUs (Intel Xeon), summing to 6.5 min.", "r²SCAN single point, 4 runs: from 34 s (14 atoms, 756 k-points) to 2.8 min (28 atoms, 84 k-points, cell with vacuum) on 16 vCPUs, summing to 5.6 min.", "Together these used 4.0 vCPU-hours.", "These runs were for 4 cuts of its faces together."]}}